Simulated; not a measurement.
{"formula": "C8H4IMnO3", "space_group": "P2_12_12_1", "property": "electric field gradients and quadrupole couplings", "method": {"name": "r²SCAN+rVV10", "program": "dft", "known_error": "In our tests on 74 crystals, 83 quadrupole couplings of various elements lay typically 10% from the measured ones, and within 25% four times in five, though small ones can be far off."}, "notes": ["The gradients are for atoms at rest. Vzz is the tensor's principal value of largest size. A coupling is the size of eQVzz/h, for the isotope's tabulated quadrupole moment Q (Stone, IAEA, INDC(NDS)-0833, 2021). A site's number counts its element's sites in the structure's order.", "Spin–orbit coupling is left out, which can move the gradients at and beside I. In our tests it moved some heavy elements' by next to nothing, and Bi's in Bi₂Se₃ by over half.", "Our tests had no ²H. Where water or a CH₃, NH₃ or NH₄ group turns, a measured coupling is an average, and can be far smaller.", "The remaining notes are on the crystal's structure and ground state.", "In a crystal of molecules, the gap in r²SCAN+rVV10 was typically 35 to 45% narrower than by G₀W₀ in our tests."], "structure": {"cell": {"a": 7.187, "b": 10.553, "c": 11.825}, "sites": [["Mn", "4a", 0.1852, 0.0196, 0.4462], ["H", "4a", 0.0821, 0.1543, 0.648], ["H", "4a", 0.0705, 0.6425, 0.2088], ["H", "4a", 0.0946, 0.2847, 0.4529], ["H", "4a", 0.0918, 0.4316, 0.8918], ["C", "4a", 0.0268, 0.1232, 0.5678], ["C", "4a", 0.033, 0.1924, 0.4651], ["C", "4a", 0.0531, 0.6174, 0.1211], ["C", "4a", 0.0632, 0.5049, 0.9528], ["C", "4a", 0.1127, 0.5031, 0.0693], ["C", "4a", 0.1393, 0.005, 0.0492], ["C", "4a", 0.158, 0.9135, 0.8486], ["C", "4a", 0.2202, 0.8674, 0.3866], ["O", "4a", 0.0266, 0.0178, 0.1178], ["O", "4a", 0.0581, 0.8683, 0.7833], ["O", "4a", 0.2425, 0.7696, 0.3451], ["I", "4a", 0.2433, 0.6435, 0.6482]], "relaxed_in": "r²SCAN+rVV10", "starting_structure": "a measured one from the Crystallography Open Database"}, "values": {"sites": {"Mn": {"Vzz_1e21_V_per_m2": 7.59, "asymmetry": 0.02, "isotope": "55Mn", "quadrupole_coupling_size_MHz": 60.6, "highest_NQR_line_MHz": 18.2}, "H1": {"Vzz_1e21_V_per_m2": 2.91, "asymmetry": 0.04, "isotope": "2H", "quadrupole_coupling_size_MHz": 0.201, "highest_NQR_line_MHz": 0.153}, "H2": {"Vzz_1e21_V_per_m2": 2.9, "asymmetry": 0.06, "isotope": "2H", "quadrupole_coupling_size_MHz": 0.2, "highest_NQR_line_MHz": 0.153}, "H3": {"Vzz_1e21_V_per_m2": 2.92, "asymmetry": 0.05, "isotope": "2H", "quadrupole_coupling_size_MHz": 0.202, "highest_NQR_line_MHz": 0.154}, "H4": {"Vzz_1e21_V_per_m2": 2.92, "asymmetry": 0.06, "isotope": "2H", "quadrupole_coupling_size_MHz": 0.201, "highest_NQR_line_MHz": 0.154}, "C1": {"Vzz_1e21_V_per_m2": 2.78, "asymmetry": 0.25}, "C2": {"Vzz_1e21_V_per_m2": 2.47, "asymmetry": 0.28}, "C3": {"Vzz_1e21_V_per_m2": 2.4, "asymmetry": 0.58}, "C4": {"Vzz_1e21_V_per_m2": 2.22, "asymmetry": 0.62}, "C5": {"Vzz_1e21_V_per_m2": -2.51, "asymmetry": 0.46}, "C6": {"Vzz_1e21_V_per_m2": -6.39, "asymmetry": 0.11}, "C7": {"Vzz_1e21_V_per_m2": -6.3, "asymmetry": 0.12}, "C8": {"Vzz_1e21_V_per_m2": -6.42, "asymmetry": 0.09}, "O1": {"Vzz_1e21_V_per_m2": 1.13, "asymmetry": 0.45, "isotope": "17O", "quadrupole_coupling_size_MHz": 0.701, "highest_NQR_line_MHz": 0.203}, "O2": {"Vzz_1e21_V_per_m2": -1.22, "asymmetry": 0.52, "isotope": "17O", "quadrupole_coupling_size_MHz": 0.756, "highest_NQR_line_MHz": 0.216}, "O3": {"Vzz_1e21_V_per_m2": 0.91, "asymmetry": 0.76, "isotope": "17O", "quadrupole_coupling_size_MHz": 0.566, "highest_NQR_line_MHz": 0.156}, "I": {"Vzz_1e21_V_per_m2": 120, "asymmetry": 0.04, "Vzz_axis": "towards a neighbouring C", "isotope": "127I", "quadrupole_coupling_size_MHz": 2003, "highest_NQR_line_MHz": 601}}}, "ground_state": {"method": "r²SCAN+rVV10", "program": "dft", "energy_above_hull_meV_per_atom": 371, "magnetic_order": "none"}, "notes_on_the_results": {"notes": ["Among the atoms of I, Vzz lies along 4 different directions.", "By Löwdin's projections, I's p orbital along the axis of Vzz holds 1.04 electrons, and the two across it 1.95 each on average. These counts move charge from anions to cations, so they compare only between sites with like neighbours, and to about 0.03 electron. In our tests such counts followed large changes of a gradient, but not always those of about 10%."]}, "run_times": {"this_property": ["r²SCAN+rVV10 single point with electric field gradients (68 atoms, 54 k-points): 74 s on 16 vCPUs (Intel Xeon).", "r²SCAN+rVV10 single point (68 atoms, 54 k-points): 95 s on 16 vCPUs (Intel Xeon).", "Together these used 45 vCPU-minutes."]}}